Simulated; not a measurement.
{"formula": "ZrVW", "space_group": "Imma", "property": "magnetic ground state among collinear orders", "method": {"name": "r²SCAN", "program": "dft", "known_error": "On metals of V to Ni other than oxides and halides in our tests, it told rightly whether a magnet has a net moment or is an antiferromagnet in 82 of 96, made strong magnets' net moments 14% too large on average, and gave moments to 13 of 22 that have no magnetic order. Its competing phases and elements may have used any of our builds. Put on one zero, their energies agreed within 0.13 meV per atom in nine of ten, but about one magnetic run in fifty ended in another state."}, "notes": ["The moments are spins alone, and a site's is that within a sphere whose radius is about 0.4 of its atom's shortest bond.", "The values with spin–orbit coupling rest on a further run, with no atom moved and the spins started along c. All the others leave it out.", "Plain r²SCAN's moments in the antiferromagnetic metals that we tested were about right where the measured ones are large, but 1 to 2 μB too high where those are about 2 μB or less. Plain r²SCAN also gives moments, small or large, to many metals that have no magnetic order."], "caution": "Some of these results are doubtful; see the notes after them.", "values": {"magnetic_order": "antiferromagnetic", "kind_of_order_is_decided_in_this_method": false, "net_moment_μB_per_formula_unit": 0.0, "site_moments_μB": {"V": [0.39, -0.39]}, "with_spin_orbit": {"sizes_of_spin_moments_μB": {"V": 0.35}}, "without_it_on_the_same_k_points": {"sizes_of_spin_moments_μB": {"V": 0.44}}, "list_of_orders": [{"order": "the ground state's order (spins opposed in all of the V–V pairs at 2.66 Å)", "energy_meV_per_magnetic_atom": -1.3}, {"order": "no moments", "energy_meV_per_magnetic_atom": 0}]}, "structure": {"cell": {"a": 5.272, "b": 5.334, "c": 7.453}, "sites": [["Zr", "4e", 0, 0.25, 0.625], ["V", "4a", 0, 0, 0], ["W", "4c", 0.25, 0.25, 0.25]], "relaxed_in": "r²SCAN", "starting_structure": "a calculated one from the Materials Project"}, "ground_state": {"method": "r²SCAN", "program": "dft", "energy_above_hull_meV_per_atom": 11}, "notes_on_the_results": {"notes": ["By their coarse meshes of k-points, the list's energies can be several meV off.", "The magnetic order is undecided, since the lowest states are too close to rank with confidence. The values are for one of them. Spins are opposed in all of the V–V pairs at 2.67 Å. The spins form alternating (011) layers, 2.2 Å apart. DFT often gives a metal weak moments that the real one lacks, so this one's may not be real.", "This is the lowest state found from ten collinear starts. The list's distances and energies, per V, are from rougher runs with fewer k-points, on the structure relaxed from parallel spins. With the two compared states relaxed and with the full k-points, this state lies 1.6 meV per V below the state without moments."]}}